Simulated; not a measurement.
{"property": "adsorption energy", "adsorbate": "H2O", "adsorbate_name": "water", "adsorbate_formula": "H2O", "surface": "bare bixbyite Y₂O₃(111)", "series": ["Adsorption of the hydrides of C, N, O and F on bare bixbyite Y₂O₃(111), changing the element", "Adsorption of water and the alcohols, ROH, on bare bixbyite Y₂O₃(111), changing the group R", "Adsorption of OHx on bare bixbyite Y₂O₃(111), changing the number of H", "Adsorption of oxidants on bare bixbyite Y₂O₃(111), changing the oxidant", "Adsorption of H2O on bare oxides, changing the oxide", "Adsorption of H2O on bixbyite Y₂O₃(111), changing how the surface is ended"], "definition": "The energy of the slab with one adsorbate, less those of the relaxed clean slab and the free adsorbate, so that a negative one means binding. It has no zero-point, thermal or spin–orbit term.", "method": "Plane-wave PAW DFT, with a dipole correction and Gaussian smearing of 0.01 eV, extrapolated to none. r²SCAN+rVV10 relaxed the slabs at a cutoff of 570 eV with the Γ point. rev-vdW-DF2, RPBE-D3, HSE06-D3 and ωB97M-V are self-consistent single points on those structures, at 510 eV (570 for ωB97M-V). D3 is the dftd3 library's, with zero damping for RPBE and Becke–Johnson damping for HSE06. The free adsorbate is in a box, at Γ. The DFT code's cutoffs are the middle of a smooth edge, and its single points have its search for lower electronic states. The slab's runs have no spin, and that with the adsorbate was tested for a magnetic state.", "slab": "The slab was cut from the bulk crystal, with 3 trilayers, of which the lowest is held. Its back is bare and relaxed. Its cell has 72 O and 48 Y, and one adsorbate on one side, which is 0.52 per nm².", "search": "The learned potential PET-MAD with D3 proposed poses from 80 starts and 24 further moves, and a second search proposed other sites for a product. DFT took a few steps in 12 trials, and went on to relax 7. The search was for the whole molecule, and didn't look for its reactions, whose products may lie much lower. Starts were put in contact, so a barrier may lie between the gas and a structure here.", "known_errors": "Against 25 measured energies of small molecules on bare MgO, TiO₂ and ZnO, r²SCAN+rVV10 passed our check. It missed them by 0.12 eV on average (20% of their mean), always binding too strongly, and changes between like cases by 0.08 eV (23%). The other methods' errors in the energies were 9% in rev-vdW-DF2, 17% in RPBE-D3, 24% in HSE06-D3 and 19% in ωB97M-V. In 76 adsorptions of molecules on silicon and, less often, its oxide and nitride, mostly weak ones, the mean differences from our values corrected to CCSD(T) were 8% (0.05 eV) for r²SCAN+rVV10, 10% for rev-vdW-DF2, 12% for ωB97M-V, 15% for RPBE-D3 and 17% for HSE06-D3. In 70 random cases, two searches that were at least as thorough as this one differed by over 0.05 eV in five (by up to 1.2 eV, or about 50%), and in a sixth only one of them found a minimum with the molecule whole. So a lower structure is missed in a few per cent or more. In 25 cases, 1.3 to 2 times the area moved the energy by 0.02 eV on average (1%), and 0.19 at most. In 27 cases on nine crystalline faces, a slab half as thick again moved it by 0.01 eV on average (1%) and 0.08 at most, but on rutile TiO₂(110) the thickness moved it by up to 0.3 eV (12%).", "adsorption_energy_eV": {"r²SCAN+rVV10": -1.03, "rev-vdW-DF2": -0.93, "RPBE-D3": -0.81, "HSE06-D3": -0.99, "ωB97M-V": -0.99}, "agreement": "The 5 functionals agree on the sign. They span 0.22 eV, or 21% of r²SCAN+rVV10's value.", "lower_product_from_another_start": {"about": "So in r²SCAN+rVV10 the whole adsorbate is at best metastable. The barrier to this wasn't calculated and may be high, and other products may lie lower.", "binding": "It is split into OH (bonded to the surface's Y) and H (bonded to the surface's O). Within the adsorbate 1 O–H bond opened.", "energy_from_the_same_zero_eV": {"r²SCAN+rVV10": -2.46, "rev-vdW-DF2": -2.24, "RPBE-D3": -2.1, "HSE06-D3": -2.35, "ωB97M-V": -2.6}}, "log10_of_the_desorption_rate_per_s": {"about": "Only an estimate, which takes the binding energy for the barrier. Its prefactor of 1e15 per second is assumed, and could be off by two or three powers of ten. Each 0.1 eV of error in the energy is about another, and r²SCAN+rVV10 mostly binds too strongly, so the true rate is probably higher, and may lie outside the range. A reaction may come first.", "150 °C": {"r²SCAN+rVV10": 3, "range_over_the_functionals": [3, 5]}, "300 °C": {"r²SCAN+rVV10": 6, "range_over_the_functionals": [6, 8]}}, "in_r²SCAN+rVV10": {"geometry": {"about": "A bond here is a distance within 0.4 Å of the sum of two covalent radii, or 0.3 Å with H.", "binding": "Its O is bonded to 1 Y of the surface; 1 of its H is bonded to 1 Y of the surface. It donates 1 hydrogen bond.", "bonds_to_the_surface": {"adsorbate O (which had bonds to 2 H) to surface Y (which had bonds to 5 O)": {"ang": [2.46], "bond_index_ICOBI": [0.27]}, "adsorbate H (which had bonds to 1 O) to surface Y (which had bonds to 5 O)": {"ang": [2.4], "bond_index_ICOBI": [0.02]}}, "hydrogen_bonds_ang": [{"adsorbate O–H···O": 1.59}], "height_of_its_lowest_O_over_the_outermost_O_ang": 1.22, "its_most_changed_bonds_free_and_adsorbed_ang": {"O–H": [[0.96, 1.025], [0.96, 0.959]]}, "angles_free_and_adsorbed_deg": {"at its bonded O": [[104.4], [108.3]]}, "largest_move_in_the_slab_but_for_H_ang": {"O": 0.09}, "shortest_distance_to_its_periodic_images_ang": 13.8}, "parts_of_the_energy_eV": {"straining_the_slab": 0.1, "straining_the_adsorbate": 0.11, "joining_the_two_in_those_shapes": -1.24}, "rVV10's_term_within_the_whole_eV": -0.1, "bader_charges_e": {"net_on_the_adsorbate's_atoms": -0.06, "at_its_closest_bonds_before_and_after": {"adsorbate O (which had bonds to 2 H)": [-1.14, -1.28], "adsorbate H (which had bonds to 1 O)": [0.57, 0.63], "surface Y (which had bonds to 5 O)": [2.17, 2.21]}}, "dipole_of_the_free_adsorbate_debye": 1.84, "shift_of_the_vacuum_level_on_adsorption_eV": -0.08, "vibrations": {"about": "Harmonic and unscaled. The slab is fixed but for atoms bonded to the adsorbate (unless 6.5 or more times as heavy as their partner), so some modes are partly the slab's. The zero-point change is with all of it fixed. The adsorbed list has only modes with over 12% of their kinetic energy on the adsorbate. Modes against the surface are rough, and those under 100 cm⁻¹ aren't listed.", "free_per_cm": [3914, 3808, 1639], "adsorbed_per_cm": [3866, 2658, 1578, 968, 571, 291, 253, 220, 198, 157], "change_of_zero_point_energy_on_adsorption_eV": 0.06}, "other_relaxed_structures": [{"binding": "Its O is bonded to 1 Y of the surface; 1 of its H is bonded to 1 Y of the surface. It donates 1 hydrogen bond.", "closest_bonds": ["adsorbate O (which had bonds to 2 H) to surface Y (which had bonds to 5 O), 2.47 Å", "adsorbate H (which had bonds to 1 O) to surface Y (which had bonds to 5 O), 2.40 Å"], "energy_from_the_same_zero_eV": -0.98}], "structure": {"about": "In Å, from the slab's nearest atom, with z along the outward normal.", "cell_ang": [[14.966, 0.0, 0.0], [-7.483, 12.961, 0.0], [0.0, 0.0, 25.0]], "adsorbate": ["O -1.57 1.13 1.60", "H -0.74 0.64 1.25", "H -1.29 1.71 2.32"], "nearest_atoms_of_the_slab": ["O 0.00 0.00 0.00", "Y -1.90 0.97 -0.83", "Y 1.57 1.41 -0.68", "O -0.42 2.53 -1.42", "O -2.38 -1.26 -0.98", "Y -0.19 -2.07 -0.67", "O -3.76 2.16 -1.03", "O 1.62 3.34 0.38", "O 3.21 0.10 0.06", "Y 0.03 4.55 -0.51"]}}, "orbital_levels_from_the_vacuum_eV": {"about": "A thin slab's edges differ from a thick crystal's, and may be those of either face. An empty level within 1.2 eV of the vacuum is left out.", "r²SCAN+rVV10": {"clean_slab_over_the_whole_zone": {"highest_filled": -5.7, "lowest_empty": -2.19}, "free_adsorbate": {"highest_filled": -7.59}, "with_the_adsorbate_on_the_mesh": {"highest_filled": -5.63, "lowest_empty": -2.09, "shares_of_those_on_the_adsorbate": [0.0, 0.03]}}, "HSE06": {"clean_slab_over_the_whole_zone": {"highest_filled": -6.37, "lowest_empty": -1.99}, "free_adsorbate": {"highest_filled": -8.68}, "with_the_adsorbate_on_the_mesh": {"highest_filled": -6.29, "lowest_empty": -1.89, "shares_of_those_on_the_adsorbate": [0.0, 0.03]}}}, "runs_below": "They are those on the slab with its adsorbate, and any that ran out of memory. The references' had like inputs, and are left out with their warnings. The first steps were stopped after six on purpose, which the DFT code can call a failure.", "run_times": ["search for poses with the learned potential PET-MAD-S 1.6.0 and D3 (123 atoms): 980 s on 16 vCPUs (AMD EPYC).", "r²SCAN+rVV10 first steps from several poses in the DFT code, 4 runs (123 atoms): 275 to 578 s each on 8 vCPUs (AMD EPYC).", "r²SCAN+rVV10 relaxation, 7 runs (123 atoms): 194 to 404 s each on 8 vCPUs (AMD EPYC).", "relaxations with a learned potential, and not DFT (123 atoms): 22 s on one shared H100.", "r²SCAN+rVV10 forces at displaced structures, for vibrations, in the DFT code (123 atoms): 1,167 s on 8 vCPUs (AMD EPYC).", "run in the DFT code that needed more memory, 3 runs: 135 to 160 s each on 8 vCPUs (AMD EPYC).", "r²SCAN+rVV10 single point, 3 runs (123 atoms): 116 to 527 s each on 16 vCPUs (AMD EPYC, Intel Xeon).", "rev-vdW-DF2 and RPBE single points, 2 runs (123 atoms): 56 to 73 s each on 8 vCPUs (AMD EPYC).", "HSE06 single point, 2 runs (123 atoms): 16 to 18 s each on one H200.", "ωB97M-V single point, 2 runs (123 atoms): 32 to 43 s each on one H200."]}